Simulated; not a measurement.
{"material": "amorphous Ti₀.₇Ta₀.₃O₁.₅₆N₀.₃₉ on GaSb", "family": "amorphous insulators on silicon, germanium and other cubic channels", "design": {"channel": "GaSb", "host": "Ti", "guest": "Ta", "share": 0.3, "nitrogen": 0.2}, "what": "band alignment of amorphous Ti₀.₇Ta₀.₃O₁.₅₆N₀.₃₉ and GaSb(001), as the mean of 10 stacks", "method": "A stack is periodic, with two abrupt interfaces on GaSb(001), and has no native oxide, interlayer or hydrogen. No fixed charge is added. Both of the channel's faces end in Ga. The insulator has just enough extra anions to take the electrons of the faces' cut bonds. The insulator was melted and quenched between the faces by the learned potential PET-MAD, with every mass set to 25 u, under restraints that keep the channel whole, its back bonds free of anions, the anions apart and the film unpolarised. Then r²SCAN relaxed it for up to about eight steps at one k-point, with the channel's inner planes held, and lined up the two sides by the potentials at their atoms. The insulator's edges are medians over 6 cells of the glass alone, which PET-MAD quenched and r²SCAN relaxed. They are from PBE0 with 1/ε∞ of exact exchange, in one snapshot of PET-MAD's zero-point and 300 K vibrations. The channel's edges are HSE06's at r²SCAN's lattice, with the valence edge raised as spin–orbit coupling raises r²SCAN's. The code is our DFT code, but for the channel's lattice and spin–orbit shift and the glass's ε∞, which are VASP's. VASP is version 6.6.1, in our patched build r9 for the channel, and our patched build r10 for the permittivity. Stacks and cells of the glass are tested by their structures, with limits of our own, and those that fail are left out of the means. A stack fails if no chain of bonds leads through its insulator, if it holds a molecule of N₂, or if it partly crystallised. A cell of the glass fails for either of the last two reasons, and also counts as partly crystallised if neighbouring cations' bond-order vectors q₆ overlap by over 0.5 on average. One with a bond between two anions is also run in r²SCAN on 2×2×2 k-points, and fails unless it has a gap of at least 0.5 eV there. Any that fail several tests are counted under only one. The method's own check against measurements was made without these tests. In 3 of the 6 cells of the glass that count, the conduction edge passes over a different number of empty levels in the snapshot than at rest, so its shift with the vibrations is partly a change of level. PET-MAD gives forces in two ways, as the gradient of its energy and by a quicker direct prediction, which needn't agree with it. The glass alone was quenched with the gradient. The stacks, and the glasses in the method's own check against measurements, were quenched with the direct forces. On average, the middles of the stacks' films are 92% as dense as the glass. The optical permittivity is from r²SCAN in VASP.", "check_against_measurements": {"summary": "This method failed its check, against internal photoemission from one group on 12 channels and photoemission from seven groups on silicon. Between channels, a change in the insulator's conduction edge over the channel's valence edge was 0.68 eV off (root mean square), where 0.5 was allowed and predicting no change gives 0.70. A change of insulator was 0.69 eV off for electrons, against 0.64, and 0.87 for holes, against 0.92. Without silica, both were about twice as far off as predicting no change. Against internal photoemission, the conduction edges of insulators other than silica lay 0.5 eV too low on silicon, on average, and 0.5 eV too high on germanium. Barriers for holes were 0.7 eV too high on average, and Al₂O₃'s and HfO₂'s on silicon 0.9 to 2.3 eV too high. Nine of the alloy channels weren't compared, SiGe among them. The channel's gap, which the barrier for electrons subtracts, is unchecked, as are the density, the permittivity and the bonds.", "properties": {}}, "caveats": ["The potential feels no long-range field, and it sets where the ions near the interface end up, and so the interface's dipole. Melting eight pairs again in r²SCAN moved their mean barriers by up to 0.7 eV, and the standard errors leave that out.", "A stack has a gap if r²SCAN gives it over 0.3 eV at its one k-point. The others are averaged in, and the mean is unsound if they are the majority.", "By our own rule, a cell is partly crystallised if its cations' strongest Bragg peak is over half a perfect crystal's. Glassy ones have 0.15 to 0.4 of it, and some lie between.", "The hybrid's gaps of these glasses can miss those of real films by about 2 eV either way. Silica's is 9.9 eV against a measured 8.9 (Afanas'ev and Stesmans, 2000)."], "percent_of_stacks_with_a_gap": 100.0, "channel_gap_ev": 0.516, "values": {"electron_barrier_ev": 0.682, "hole_barrier_ev": 2.661, "insulator_gap_ev": 3.859, "density_g_cm3": 4.847, "optical_permittivity": 5.199}, "standard_errors_of_sampling": {"electron_barrier_ev": 0.105, "hole_barrier_ev": 0.08, "insulator_gap_ev": 0.084, "density_g_cm3": 0.11, "optical_permittivity": 0.135}, "standard_deviation_between_stacks_ev": 0.241, "with_the_glass_edges_from": {"r2scan": {"electron_barrier_ev": 0.007, "hole_barrier_ev": 2.194}, "hse06": {"electron_barrier_ev": 0.484, "hole_barrier_ev": 2.668}, "dielectric_dependent_pbe0_at_rest": {"electron_barrier_ev": 0.649, "hole_barrier_ev": 2.79}}, "tests_of_the_structures": {"stacks": {"calculated": 10, "passed": 10}, "cells_of_the_glass": {"calculated": 6, "passed": 6}}, "definitions": "The barrier for holes is the channel's valence edge less the insulator's, and that for electrons is the insulator's conduction edge less the channel's. By our own rule, the glass's valence edge passes over one filled level for every 20 anions, which in oxides usually puts it 0.2 to 0.7 eV under the highest, and with nitrogen can put it further. Its conduction edge passes over up to as many empty levels that are spread over fewer than ten atoms.", "run_times": ["r²SCAN and HSE06 on the channel's crystal in our DFT code (8 atoms): 64 s on 16 vCPUs (AMD EPYC).", "melt and quench of the insulator on the channel with PET-MAD, 10 runs (256 atoms): 622 to 1,309 s each on 16 vCPUs (AMD EPYC, Intel Xeon).", "r²SCAN relaxation of the stack in our DFT code, 10 runs (256 atoms): 350 to 679 s each on 16 vCPUs (AMD EPYC, Intel Xeon).", "melt, quench and vibrations of the glass with PET-MAD, on its energy's gradient, 6 runs (109 atoms): 3,675 to 4,419 s each on 4 vCPUs (AMD EPYC).", "r²SCAN relaxation of the glass in our DFT code, 6 runs (109 atoms): 153 to 516 s each on 16 vCPUs (AMD EPYC, Intel Xeon).", "levels of the glass in our DFT code, once with HSE06 and twice with dielectric-dependent PBE0, 6 runs (109 atoms): 297 to 868 s each on 16 vCPUs (AMD EPYC, Intel Xeon)."]}